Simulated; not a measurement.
{"formula": "BaCo3O6", "space_group": "C2/m", "property": "magnetic ordering temperature, exchange couplings and magnons", "method": {"name": "r²SCAN+U (U = 2.3 eV on Co) fit to collinear orders' energies, with a classical Monte Carlo", "program": "The DFT code and UppASD 6.0.2", "known_error": "On oxides and fluorides with a U it was mostly too low, and came within a quarter of the measured ordering temperature for 7 of 9 in our first test but only 1 of 11 in a second, where it gave 0.1 to 2 times the measured one, and it was far too high for a ferromagnetic iodide."}, "notes": ["These values belong to the calculated collinear order, which may well not be the real one, and another order would have others.", "The couplings are from the energies of collinear orders, with the relaxed crystal held. 30 runs were made, in cells of up to 40 atoms. The k-meshes have 18 to 45 points.", "The model leaves out anisotropy, which can hold a collinear order against a small gain.", "The Curie–Weiss temperature is much rougher than an ordering temperature, and can have the wrong sign where couplings compete.", "A coupling's neighbours are the number of such pairs that an atom of its first site has, on average.", "With the same couplings, quantum spins S would have mean-field and Curie–Weiss temperatures (S + 1)/S times as large as these classical ones.", "With a U the couplings and magnons may still be too strong. Classical spins order too low, which can hide that in the temperature.", "An element's sites are numbered as they come in the structure.", "The remaining notes are on the crystal's structure and ground state.", "In our tests on oxides, the gap in r²SCAN with a U missed measured ones by 0.5 eV on average, and was about as often too wide as too narrow.", "r²SCAN+U can choose the wrong magnetic order, or give one to a crystal that really has none."], "caution": "Some of these results are doubtful; see the notes after them.", "values": {"neel_temperature_K": null, "mean_field_temperature_K": null, "curie_weiss_temperature_K": -24, "model_keeps_the_order": false, "magnon_bandwidth_meV": null, "mean_spins_with_what_they_induce_μB": {"Co1": 1.0}, "chief_couplings": [{"pair": "Co1–Co1", "distance_Å": 4.89, "neighbours": 6, "spins": "67% opposed", "J_meV": -1.0}, {"pair": "Co1–Co1", "distance_Å": 8.47, "neighbours": 4, "spins": "opposed", "J_meV": -0.05}]}, "structure": {"cell": {"a": 4.897, "b": 8.451, "c": 6.326, "beta": 103.55}, "sites": [["Ba", "2a", 0, 0, 0], ["Co", "2d", 0, 0.5, 0.5], ["Co", "4h", 0, 0.1674, 0.5], ["O", "4i", 0.2199, 0, 0.6576], ["O", "8j", 0.2128, 0.3347, 0.6595]], "relaxed_in": "r²SCAN+U (U = 2.3 eV on Co)", "starting_structure": "a guess, made by putting other elements into another crystal's structure, and relaxing or resizing it with learned potentials"}, "ground_state": {"method": "r²SCAN+U", "program": "dft", "energy_above_hull_meV_per_atom": 0, "magnetic_order": "antiferromagnetic"}, "notes_on_the_results": {"notes": ["They are fitted to E = −Σ J e·e over pairs of unit vectors, so a positive J favours parallel spins. There are 9 couplings, out to 8.9 Å, which take in those of longer bonds. Of the couplings, 6 are too small to tell from none, and taken as none. The fit misses the energies by 0.06 meV per spin, where those energies span 4.3 meV per spin. With only 7 of the couplings it misses by 0.06, so the others may be standing in for something else, and the results are rough.", "All of one atom's couplings add up to: Co1 +2.26 meV. In such a sum each counts as positive where it favours this order. In the model, parallel spins lie 4.2 meV per spin above this order, with the structure held.", "Cooled in UppASD, the model ends in a spiral or canted state, 0.28 meV per spin below this order. That gain is 19.9% of the cooled state's energy. In that state the Co1–Co1 pairs at 4.89 Å that are parallel in this order have a mean cosine of −0.50, and the Co1–Co1 pairs at 4.89 Å that are opposed in this order have a mean cosine of −0.50.", "In a classical Monte Carlo (UppASD) the cooled state orders at 3.0 K, against 11 K in mean field. Since that state isn't the collinear order that was calculated, neither of its temperatures is given as a value. In one direction its order has next to no stiffness, since its layers or chains are hardly coupled or since couplings cancel, and a lone layer or chain of such spins never quite orders. So the Monte Carlo's figure is only an estimate: the temperature at which the order spreads across the finite sample that was simulated, or across one of its layers. Whether and where the real crystal orders would depend on its anisotropy and on quantum fluctuations, which are left out."]}, "run_times": {"this_property": ["r²SCAN+U single point, 6 runs (20 atoms, spin-polarised): from 26 s (36 k-points) to 31 s (40 k-points) on 4 vCPUs (AMD EPYC), summing to 2.9 min.", "r²SCAN+U single point, 24 runs (spin-polarised): from 13 s (20 atoms, 36 k-points) to 37 s (40 atoms, 24 k-points) on 16 vCPUs (AMD EPYC), summing to 12 min.", "UppASD, classical Heisenberg Monte Carlo temperature scan with the model's ground state (2 spins and 10 couplings per cell, supercells of some thousands of spins): 66 s on 16 vCPUs (AMD EPYC).", "Together these used 3.6 vCPU-hours."]}}